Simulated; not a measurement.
{"material": "amorphous SiO₂/largely crystalline HfO₂ with an oxide layer of 50% Ge and 50% V, at 3.6×10¹⁴ cations/cm²", "family": "thinner and thicker dipole layers between amorphous silica and largely crystalline hafnia", "design": {"dopant": "V", "codopant": "Ge", "share": 50, "cations": 4}, "added_cations_1e14_per_cm2": {"Ge": 1.81, "V": 1.81}, "method": "Learned potentials made this structure. NEP89 quenched the two films, and PET-MAD relaxed them, and then, with every mass set to 25 u, melted the middle of the stack at 5000 K, held it at 3200 K for 4.5 ps, cooled it to 1400 K in 9 ps and then to 100 K, and relaxed it. r²SCAN at 500 eV (PAW, Γ point, dipole correction) then relaxed it for up to 12 steps, towards 0.12 eV/Å. Atoms tagged 0 stayed where the potentials put them, and those tagged 2 moved as one body. The undoped stacks' and crystalline oxides' values were calculated beforehand in the DFT code, with the same PAW files. A threshold shift is the vacuum step of a blank, which is the same stack with a layer of HfO₂, less this stack's. The blank's layer has as many cations as this one. What HSE06 adds to the blank is taken from a blank with eight. No cell was tested for whether bonds still join the silica to the hafnia.", "check_against_measurements": "At this dose the method failed its check. With La, Al and Y, mean shifts from the blank were 0.165 V off, where predicting no shift gives 0.166, though the three came out in the measured order. From the stack with no layer, which wasn't the check's zero, they were 0.05 V off. The measured values were interpolated or scaled from other doses, and the other elements and quantities are unchecked at this one. No measured shift was compared for Ge. No measured shift was compared for V.", "limits": "There is no silicon channel, gate metal or fixed charge, and the layer was put at the interface by hand. The potentials have no explicit long-range electrostatics. PET-MAD's energies favour large dipoles more than r²SCAN's do, so it probably exaggerates differences between layers. The slab's free faces can set its gap. The melt's height is fixed by an assumed volume for each oxide, which the added thickness mostly repeats.", "note": "This is one small glass. Its step scatters from glass to glass by 0.6 to 1.2 V, depending on the layer, so only the mean of many is a prediction. A state's shares are as the DFT code divides it among the atoms, and another division would give other shares.", "zero_of_the_shifts": "The blank only adds HfO₂ to HfO₂, which should shift nothing, yet its vacuum step lies 0.21 ± 0.05 V from that of the stack with no layer, for an unknown cause. So the zero of these shifts is unsure by about that much, and those from the blank were mostly more negative than the measured ones. This layer's mean shift is negative from the blank and positive from the stack with no layer, so the calculation doesn't show which way it moves a threshold.", "threshold_shift_of_all_cells_V": {"mean": -0.14, "standard_error": 0.072, "cells": 121, "mean_from_the_stack_with_no_layer": 0.063}, "r2SCAN": {"vacuum_step_hafnia_less_silica_eV": -2.103, "slab_gap_eV": 2.853, "highest_filled_state_shares": {"Si": 0.0, "O": 0.95, "Hf": 0.05, "Ge": 0.0, "V": 0.0}, "lowest_empty_state_shares": {"Si": 0.01, "O": 0.27, "Hf": 0.02, "Ge": 0.0, "V": 0.7}, "threshold_shift_V": 0.24, "largest_force_left_eV_per_angstrom": 0.072, "dopants": {"Ge": {"effective_coordination_number": 4.28, "oxygen_bond_angstrom": 1.797, "share_of_its_oxygens_on_Si": 0.25, "share_of_its_oxygens_on_Hf": 0.62}, "V": {"effective_coordination_number": 3.92, "oxygen_bond_angstrom": 1.727, "share_of_its_oxygens_on_Si": 0.22, "share_of_its_oxygens_on_Hf": 0.78}}, "Si_O_Si_bridges": 46, "oxygens_on_one_Si": 4, "O_O_bonds": 0}, "structure_from_the_learned_potentials": {"cell_angstrom": [10.5, 10.5, 28.0], "elements": "Si O Si O O O O O O Si O O O O Si Si O Si O Si O O O O Si O Si Si O O Si O O Si Si Si O O O Si O Si O O O Si Si Si Si O O O O O O O O O O O Si Si O O Si O O Si O O O O Hf O O O O O O O O O O O Hf Hf Hf O Hf O O O O O Hf Hf O O Hf O Hf O O O Hf O O O O Hf Hf O O Hf O O O O Hf Hf O O Hf Hf O O Hf O O Hf O O O Hf Hf O O O Hf O Hf O Hf O O O Ge O Ge O O V O O O V O", "tags": "1110101011001010111000011000011000001001101011011110011011100010000111001111212221121112122211122121222212112221222121112112111221111221122122221111111111111", "positions_angstrom": [[5.098, 9.792, 11.586], [10.271, 1.024, 10.235], [2.501, 9.142, 12.055], [9.895, 1.526, 6.181], [6.191, 3.168, 12.35], [2.95, 8.216, 5.459], [1.457, 9.022, 13.29], [3.954, 6.67, 8.883], [8.634, 2.036, 12.18], [9.852, 1.051, 11.82], [7.539, 0.433, 5.412], [5.524, 9.154, 5.384], [2.155, 7.884, 11.115], [8.316, 4.594, 7.824], [7.997, 9.348, 11.398], [4.426, 3.384, 8.707], [4.017, 9.207, 12.648], [7.27, 4.368, 9.015], [1.878, 2.449, 10.449], [0.412, 2.685, 6.724], [1.203, 8.597, 7.37], [1.874, 0.763, 8.348], [1.94, 2.366, 6.307], [7.604, 5.643, 9.908], [6.984, 6.831, 10.747], [10.326, 4.081, 6.159], [7.068, 9.426, 5.854], [8.041, 10.284, 8.453], [0.317, 2.795, 8.353], [6.15, 7.622, 9.587], [2.112, 1.655, 11.846], [9.375, 7.399, 7.404], [2.1, 6.208, 6.953], [9.219, 7.242, 5.787], [4.06, 9.236, 6.113], [2.875, 1.327, 7.158], [0.677, 1.58, 12.645], [3.12, 4.274, 8.378], [8.546, 5.795, 5.462], [7.745, 3.31, 11.766], [6.55, 9.344, 12.13], [1.636, 7.568, 6.18], [8.245, 7.778, 11.161], [5.764, 4.244, 8.353], [7.602, 3.215, 10.135], [4.871, 2.42, 11.699], [8.265, 1.59, 6.289], [4.703, 8.112, 9.042], [0.901, 6.963, 10.611], [4.562, 3.104, 10.284], [7.704, 10.147, 10.0], [0.289, 7.352, 5.254], [3.415, 0.221, 6.114], [0.25, 6.144, 11.857], [4.452, 9.257, 10.178], [9.588, 9.929, 8.118], [8.465, 4.619, 12.472], [5.248, 0.883, 11.458], [9.25, 10.063, 12.142], [7.849, 1.303, 7.868], [10.303, 8.498, 8.167], [2.657, 5.803, 8.428], [1.5, 5.901, 9.55], [7.112, 9.356, 7.486], [8.732, 4.411, 6.28], [4.313, 8.902, 7.664], [8.168, 8.371, 5.252], [0.953, 1.705, 9.34], [2.311, 0.101, 11.382], [10.495, 7.992, 9.707], [4.19, 2.051, 7.804], [7.878, 3.098, 5.788], [2.56, 2.277, 18.512], [7.456, 4.802, 15.003], [0.603, 6.276, 18.879], [1.579, 3.563, 17.424], [0.644, 4.32, 22.747], [4.352, 3.073, 18.239], [4.146, 4.32, 22.747], [0.645, 9.569, 22.747], [9.397, 1.911, 20.737], [4.096, 0.662, 19.131], [2.87, 9.397, 15.659], [7.646, 9.568, 22.746], [3.918, 9.755, 17.546], [4.342, 6.3, 15.756], [5.723, 7.123, 18.59], [4.147, 9.569, 22.747], [2.544, 7.082, 18.642], [5.896, 9.886, 20.927], [5.894, 1.913, 20.738], [9.397, 9.886, 20.926], [1.949, 8.894, 17.997], [7.357, 8.392, 18.538], [0.624, 5.086, 16.55], [2.395, 8.418, 22.318], [4.142, 7.129, 22.685], [9.322, 0.918, 16.985], [9.397, 3.169, 22.32], [5.842, 5.661, 17.099], [4.146, 5.754, 21.217], [7.648, 4.319, 22.748], [7.648, 7.127, 22.688], [4.147, 1.879, 22.694], [9.219, 7.28, 18.67], [2.396, 4.638, 20.929], [2.477, 0.842, 17.132], [3.434, 2.339, 12.53], [9.397, 4.633, 20.925], [5.896, 3.168, 22.32], [9.397, 8.418, 22.318], [7.74, 0.8, 19.1], [0.646, 7.127, 22.691], [4.147, 0.507, 21.221], [2.39, 7.164, 20.733], [4.134, 5.918, 19.179], [0.647, 1.878, 22.693], [2.626, 5.978, 16.889], [7.81, 9.951, 17.351], [0.678, 10.29, 17.214], [2.398, 1.916, 20.739], [5.857, 0.233, 17.244], [9.258, 2.192, 18.505], [2.396, 3.17, 22.322], [0.566, 1.142, 18.956], [0.174, 9.344, 15.483], [5.8, 1.83, 18.6], [5.897, 4.636, 20.929], [5.897, 7.162, 20.735], [7.681, 4.822, 16.985], [7.663, 5.891, 19.013], [7.296, 3.035, 17.901], [9.569, 3.987, 17.509], [7.647, 0.504, 21.22], [0.646, 5.756, 21.217], [6.061, 7.036, 14.613], [4.79, 7.968, 16.825], [7.646, 1.877, 22.689], [0.648, 0.506, 21.22], [9.07, 7.02, 13.896], [7.648, 5.753, 21.218], [9.399, 7.161, 20.735], [5.896, 8.419, 22.317], [2.397, 9.89, 20.93], [6.236, 6.236, 12.062], [9.165, 6.44, 16.768], [9.815, 5.548, 13.254], [9.74, 9.094, 18.098], [9.526, 7.852, 15.399], [2.996, 7.117, 14.434], [0.715, 7.075, 15.605], [6.355, 5.641, 13.819], [8.109, 8.822, 15.783], [0.122, 4.705, 14.582], [4.198, 8.472, 19.091], [1.89, 8.341, 14.835], [4.898, 4.913, 14.291]]}, "structure_after_r2SCAN": {"cell_angstrom": [10.5, 10.5, 28.0], "elements": "Si O Si O O O O O O Si O O O O Si Si O Si O Si O O O O Si O Si Si O O Si O O Si Si Si O O O Si O Si O O O Si Si Si Si O O O O O O O O O O O Si Si O O Si O O Si O O O O Hf O O O O O O O O O O O Hf Hf Hf O Hf O O O O O Hf Hf O O Hf O Hf O O O Hf O O O O Hf Hf O O Hf O O O O Hf Hf O O Hf Hf O O Hf O O Hf O O O Hf Hf O O O Hf O Hf O Hf O O O Ge O Ge O O V O O O V O", "tags": "1110101011001010111000011000011000001001101011011110011011100010000111001111212221121112122211122121222212112221222121112112111221111221122122221111111111111", "positions_angstrom": [[5.028, 9.778, 11.615], [10.252, 1.022, 10.234], [2.411, 9.206, 11.934], [9.895, 1.526, 6.181], [6.139, 3.16, 12.341], [2.95, 8.216, 5.459], [1.117, 9.226, 12.941], [3.954, 6.67, 8.883], [8.642, 2.114, 12.185], [9.812, 1.071, 11.813], [7.539, 0.433, 5.412], [5.524, 9.154, 5.384], [2.166, 7.872, 11.078], [8.316, 4.594, 7.824], [7.915, 9.372, 11.378], [4.426, 3.384, 8.707], [3.876, 9.269, 12.654], [7.263, 4.355, 9.002], [1.823, 2.506, 10.445], [0.412, 2.685, 6.724], [1.203, 8.597, 7.37], [1.874, 0.763, 8.348], [1.94, 2.366, 6.307], [7.564, 5.638, 9.89], [6.929, 6.882, 10.611], [10.326, 4.081, 6.159], [7.068, 9.426, 5.854], [8.041, 10.284, 8.453], [0.317, 2.795, 8.353], [6.187, 7.663, 9.406], [2.084, 1.671, 11.808], [9.375, 7.399, 7.404], [2.1, 6.208, 6.953], [9.219, 7.242, 5.787], [4.06, 9.236, 6.113], [2.875, 1.327, 7.158], [0.669, 1.539, 12.633], [3.12, 4.274, 8.378], [8.546, 5.795, 5.462], [7.684, 3.331, 11.74], [6.481, 9.317, 12.142], [1.636, 7.568, 6.18], [8.179, 7.816, 11.062], [5.764, 4.244, 8.353], [7.555, 3.196, 10.115], [4.835, 2.396, 11.689], [8.265, 1.59, 6.289], [4.691, 8.109, 9.016], [0.883, 6.988, 10.58], [4.535, 3.083, 10.278], [7.645, 10.186, 9.991], [0.289, 7.352, 5.254], [3.415, 0.221, 6.114], [0.146, 6.254, 11.82], [4.438, 9.183, 10.213], [9.588, 9.929, 8.118], [8.336, 4.7, 12.324], [5.218, 0.861, 11.458], [9.132, 10.116, 12.141], [7.849, 1.303, 7.868], [10.303, 8.498, 8.167], [2.657, 5.803, 8.428], [1.482, 5.91, 9.538], [7.112, 9.356, 7.486], [8.732, 4.411, 6.28], [4.313, 8.902, 7.664], [8.168, 8.371, 5.252], [0.941, 1.704, 9.339], [2.332, 0.16, 11.223], [10.492, 8.037, 9.707], [4.19, 2.051, 7.804], [7.878, 3.098, 5.788], [1.92, 2.572, 18.2], [6.92, 5.08, 14.731], [-0.055, 6.649, 18.524], [0.879, 3.884, 17.269], [-0.036, 4.682, 22.396], [3.698, 3.387, 17.874], [3.466, 4.683, 22.396], [-0.035, 9.932, 22.397], [8.717, 2.273, 20.387], [3.44, 0.99, 18.782], [2.364, 9.761, 15.256], [6.965, 9.931, 22.396], [3.281, 10.09, 17.164], [3.697, 6.506, 15.446], [5.065, 7.461, 18.241], [3.467, 9.931, 22.396], [1.909, 7.459, 18.289], [5.216, 10.249, 20.577], [5.214, 2.276, 20.387], [8.717, 10.248, 20.576], [1.307, 9.248, 17.587], [6.697, 8.741, 18.132], [0.016, 5.456, 16.409], [1.715, 8.781, 21.967], [3.462, 7.491, 22.334], [8.673, 1.276, 16.617], [8.716, 3.532, 21.969], [5.205, 5.959, 16.805], [3.466, 6.116, 20.866], [6.968, 4.682, 22.397], [6.968, 7.49, 22.337], [3.467, 2.242, 22.343], [8.544, 7.659, 18.326], [1.715, 5.0, 20.578], [1.818, 1.184, 16.768], [3.402, 2.323, 12.522], [8.717, 4.996, 20.574], [5.216, 3.531, 21.97], [8.717, 8.78, 21.968], [7.075, 1.115, 18.743], [-0.034, 7.49, 22.34], [3.467, 0.869, 20.871], [1.71, 7.527, 20.383], [3.479, 6.281, 18.846], [-0.033, 2.241, 22.342], [2.016, 6.224, 16.635], [7.168, 10.297, 16.948], [0.024, 10.661, 16.842], [1.718, 2.279, 20.388], [5.207, 0.564, 16.868], [8.604, 2.511, 18.175], [1.716, 3.533, 21.971], [-0.1, 1.426, 18.632], [-0.369, 9.7, 15.08], [5.14, 2.152, 18.238], [5.217, 4.999, 20.578], [5.217, 7.524, 20.385], [7.052, 5.148, 16.726], [6.996, 6.256, 18.688], [6.642, 3.351, 17.573], [8.904, 4.34, 17.305], [6.967, 0.866, 20.869], [-0.035, 6.118, 20.867], [5.462, 7.298, 14.374], [4.059, 8.216, 16.508], [6.966, 2.24, 22.339], [-0.033, 0.868, 20.87], [8.661, 7.232, 13.62], [6.968, 6.115, 20.867], [8.719, 7.524, 20.385], [5.216, 8.781, 21.966], [1.717, 10.252, 20.579], [6.014, 6.37, 11.865], [8.511, 6.772, 16.469], [9.518, 5.767, 13.086], [9.087, 9.449, 17.716], [8.981, 8.169, 15.088], [2.36, 7.357, 14.206], [0.141, 7.456, 15.464], [5.816, 5.895, 13.606], [7.56, 9.153, 15.405], [-0.294, 4.978, 14.488], [3.542, 8.84, 18.744], [1.321, 8.672, 14.564], [4.33, 5.148, 13.984]]}, "run_times": ["melt and quench of 2 cells with the learned potential PET-MAD, 64 runs (157 atoms): 1,964 to 4,456 s each on 4 vCPUs (AMD EPYC, Intel Xeon).", "r²SCAN relaxation, 128 runs (157 atoms): 90 to 927 s each on 16 vCPUs (AMD EPYC, Intel Xeon).", "HSE06 single point, 4 runs (157 atoms): 409 to 701 s each on 16 vCPUs (AMD EPYC)."]}